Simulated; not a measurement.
{"formula": "MgAl2O4", "space_group": "Fd-3m", "property": "a dopant's or impurity's charge states, levels and formation energy", "of": {"defect": "Ag on Mg's site"}, "series": ["Guests on Mg's site in MgAl2O4 (Fd-3m)", "Ag on Mg's site in different crystals"], "results": {"r²SCAN": {"method": {"name": "r²SCAN supercell at one k-point, searched from several starting structures in PBEsol, corrected for its size, and set against HSE06's band edges, with the energies of the states that are stable or nearly so from a larger supercell of 182 atoms", "program": "VASP 6.6.1 for the supercells and the alignment of the band edges, and our DFT code for the host's permittivities, gap in HSE06 and competing phases, with our own scripts for the search, the relaxations and the size correction", "known_error": "As it's run here, against 33 measured levels of 4d and 5d metals on a site (21 in Si or Ge), this method was 0.18 eV off on average, or 14% of the gap (35% at worst), and mostly too high, where guessing mid-gap is 26% off. Any that it didn't find in the gap (5) count as at its edge. That passed our mark. As it's run here, 23 levels of single acceptors were 0.20 eV from measured ones on average, or 48% of their mean depth, and mostly too deep. It gave no value for 1 more, which may be the harder ones. The tests of the method as it's run here weren't blind: the calculation, and our rules for which values count, were refined after results on those cases had been seen, though nothing was fitted to them. With earlier builds and no larger supercell, a blind test missed our pass mark on 15 acceptors, whose depths were 0.20 eV from measured ones on average (75% of the mean depth), and mostly too large. Formation energies were checked only for 8 interstitial 3d metals in Si, and were 0.43 eV (16%) from measured ones on average, and mostly too low.", "formation_energies": "They are VASP's, all lowered by 0.10 eV, which is our DFT code's difference from it on single points at a charge of −1, each with its own elements. That is because VASP's PAW files here are lighter."}, "values": {"host_band_gap_in_HSE06_eV": 7.18, "stable_charges": [2, 1, 0, -1], "transition_levels": [{"charges": "+2/+1", "above_valence_band_eV": 0.85, "below_conduction_band_eV": 6.34}, {"charges": "+1/0", "above_valence_band_eV": 1.66, "below_conduction_band_eV": 5.53}, {"charges": "0/-1", "above_valence_band_eV": 2.91, "below_conduction_band_eV": 4.27}], "formation_energy_with_fermi_level_at_valence_band_top_eV": {"+2": -0.11, "+1": 0.74, "0": 2.4, "-1": 5.31}, "formation_energy_with_fermi_level_in_mid_gap_eV": 1.71, "growth_for_these_energies": {"favours_the_defect": "most", "chemical_potentials_from_elements_at_0_K_eV": {"Ag": 0.0, "Mg": -5.14}, "in_equilibrium_with": ["elemental Ag", "O₂ gas at 1000 K and 1 bar", "solid Al₂O₃ from the Materials Project"]}, "unpaired_electrons": {"+2": 3, "+1": null, "0": 1, "-1": 0}, "capture_of_a_carrier": {"charge_before": 0, "captures": "electron", "zero_phonon_line_eV": 4.27, "relaxation_energy_eV": 0.96, "mean_phonon_energy_meV": 87, "huang_rhys_factor": 11.0, "classical_barrier_to_nonradiative_capture_eV": 2.86, "emission_peak_if_radiative_eV": 3.31, "emission_width_at_300_K_eV": 0.7}}, "bader_charges": {"method": "Bader's partition of r²SCAN's density in our DFT code, on VASP's structures and spins, in units of e. They are usually much smaller than formal charges.", "by_the_cell's_charge": {"+2": {"guest": 1.21, "atom_that_it_replaces": 1.75, "nearest_neighbours": [{"element": "O", "count": 4, "mean_charge": -1.33, "in_the_perfect_crystal": -1.73}]}, "+1": {"guest": 1.12, "atom_that_it_replaces": 1.75, "nearest_neighbours": [{"element": "O", "count": 4, "mean_charge": -1.45, "in_the_perfect_crystal": -1.73}]}, "0": {"guest": 0.95, "atom_that_it_replaces": 1.75, "nearest_neighbours": [{"element": "O", "count": 4, "mean_charge": -1.56, "in_the_perfect_crystal": -1.73}]}, "−1": {"guest": 0.58, "atom_that_it_replaces": 1.75, "nearest_neighbours": [{"element": "O", "count": 4, "mean_charge": -1.66, "in_the_perfect_crystal": -1.73}]}}}, "second_code": {"method": "Our DFT code repeated the stable states in r²SCAN as single points on VASP's structures and spins, with its own PAW files and its own energies of the elements. It then searched each for a lower electronic state, with the spin free and the atoms held. The structures, the band edges, any change in a larger supercell and any hydrogen-like estimate are taken from the first calculation, so those aren't checked.", "levels_above_valence_band": {"(+2/+1)": {"VASP_eV": 0.85, "dft_eV": 0.85, "difference_as_percent_of_the_gap": 0.1}, "(+1/0)": {"VASP_eV": 1.66, "dft_eV": 1.65, "difference_as_percent_of_the_gap": 0.0}, "(0/−1)": {"VASP_eV": 2.91, "dft_eV": 2.89, "difference_as_percent_of_the_gap": -0.3}}, "formation_energy_from_the_elements_in_mid_gap": {"VASP_eV": 6.96, "dft_eV": 6.86, "difference_as_percent": -1.5}, "search_by_charge": {"+2": "It found no state more than 0.05 eV lower.", "+1": "It found no state more than 0.05 eV lower.", "0": "It found no state more than 0.05 eV lower.", "−1": "It found no state more than 0.05 eV lower."}}, "g0w0": {"method": "Our DFT code ran G₀W₀ from r²SCAN, without spin–orbit coupling, on the host's own cell, with a k-mesh of 3×3×3, and on the defect's closed shells, with the supercell's 84 sites and one k-point. A closed shell's quasiparticle gives the level with the atoms held, and our own code corrects that for the cell's size, taking its charge as a point. VASP's energy of the relaxation that follows is added where an electron leaves, and subtracted where one arrives. A level that takes several electrons at once is the mean of its steps. These levels weren't converged in the cell's size or checked against measurements, and a d or f level can depend strongly on the functional from which G₀W₀ starts.", "host's_gap_eV": 8.76, "levels": {"(0/−1)": {"r²SCAN's_level_as_percent_of_HSE06's_gap": 41, "G₀W₀'s_level_above_its_valence_band_eV": 3.35, "as_percent_of_its_gap": 38, "steps": [{"from_charge": -1, "to_charge": 0, "G₀W₀'s_level_with_the_atoms_held_eV": 2.52, "r²SCAN's_relaxation_energy_eV": 0.86, "change_in_a_larger_supercell_eV": -0.04}]}}}}, "HSE06": {"method": {"name": "HSE06 supercell at one k-point, with the atoms relaxed from where r²SCAN left them after a search in PBEsol, and corrected for its size, with r²SCAN's changes of energy in a larger supercell of 182 atoms", "program": "Our DFT code, after the semilocal runs in VASP 6.6.1, with our own scripts for the search, the relaxations and the size correction", "known_error": "As it's run here, against 33 measured levels of 4d and 5d metals on a site (21 in Si or Ge), this method was 0.12 eV off on average, or 10% of the gap (32% at worst), and mostly too high, where guessing mid-gap is 26% off. Any that it didn't find in the gap (6) count as at its edge. That passed our mark. As it's run here, 22 levels of single acceptors were 0.12 eV from measured ones on average, or 29% of their mean depth. It gave no value for 2 more, which may be the harder ones. The tests of the method as it's run here weren't blind: the calculation, and our rules for which values count, were refined after results on those cases had been seen, though nothing was fitted to them."}, "values": {"host_band_gap_eV": 7.18, "stable_charges": [2, 1, 0, -1], "transition_levels": [{"charges": "+2/+1", "above_valence_band_eV": 0.41, "below_conduction_band_eV": 6.77}, {"charges": "+1/0", "above_valence_band_eV": 1.26, "below_conduction_band_eV": 5.92}, {"charges": "0/-1", "above_valence_band_eV": 2.58, "below_conduction_band_eV": 4.6}], "capture_of_a_carrier": {"charge_before": 0, "captures": "electron", "zero_phonon_line_eV": 4.6, "relaxation_energy_eV": 1.04, "mean_phonon_energy_meV": 89, "huang_rhys_factor": 11.6, "classical_barrier_to_nonradiative_capture_eV": 3.06, "emission_peak_if_radiative_eV": 3.56, "emission_width_at_300_K_eV": 0.74}}}, "DD-RSH-CAM": {"method": {"name": "DD-RSH-CAM supercell at one k-point, with the atoms relaxed from where r²SCAN left them after a search in PBEsol, and corrected for its size, with r²SCAN's changes of energy in a larger supercell of 182 atoms", "program": "Our DFT code, after the semilocal runs in VASP 6.6.1, with our own scripts for the search, the relaxations and the size correction", "known_error": "As it's run here, against 31 measured levels of 4d and 5d metals on a site (21 in Si or Ge), this method was 0.17 eV off on average, or 13% of the gap (32% at worst), and mostly too high, where guessing mid-gap is 25% off. Any that it didn't find in the gap (6) count as at its edge. That passed our mark. It gave no value for 2 more. As it's run here, 20 levels of single acceptors were 0.53 eV from measured ones on average, or 122% of their mean depth, and mostly too deep. We count that as a miss. It gave no value for 4 more, which may be the harder ones. The tests of the method as it's run here weren't blind: the calculation, and our rules for which values count, were refined after results on those cases had been seen, though nothing was fitted to them."}, "values": {"host_band_gap_eV": 9.23, "stable_charges": [2, 1, 0, -1], "further_charges_may_be_stable": true, "transition_levels": [{"charges": "+2/+1", "above_valence_band_eV": 1.71, "below_conduction_band_eV": 7.53}, {"charges": "+1/0", "above_valence_band_eV": 2.29, "below_conduction_band_eV": 6.94}, {"charges": "0/-1", "above_valence_band_eV": 3.81, "below_conduction_band_eV": 5.42}], "capture_of_a_carrier": {"charge_before": 0, "captures": "electron", "zero_phonon_line_eV": 5.42, "relaxation_energy_eV": 1.14, "mean_phonon_energy_meV": 91, "huang_rhys_factor": 12.5, "classical_barrier_to_nonradiative_capture_eV": 4.01, "emission_peak_if_radiative_eV": 4.28, "emission_width_at_300_K_eV": 0.78}}}}, "agreement": "The functionals r²SCAN, HSE06 and DD-RSH-CAM agree that this defect can turn positive (a donor level) or negative (an acceptor level), and that it is stable at a charge of +2, +1, 0 and −1. A level counts here however deep it is, and needn't dope the crystal. Further charges may be stable in DD-RSH-CAM. Of the levels that can be compared, (+2/+1) differs most: r²SCAN, HSE06 and DD-RSH-CAM put it 12%, 6% and 19% of the way up their gaps, and differ by 13% of the gap. These results aren't independent: the hybrids start from r²SCAN's structures and spins, or from each other's, and try no other charge, and r²SCAN takes HSE06's band edges.", "formation_energy_from_the_elements_in_mid_gap": {"about": "The guest comes from its element at 0 K, and any atom that it replaces returns to its own, so no compound limits their chemical potentials. The Fermi level is in the middle of HSE06's gap, and each method has its own lowest charge there. The elements have r²SCAN's structures and magnetic orders in each method, but for weak moments and moves worth under 0.05 eV, and any change that r²SCAN found in a larger supercell is added in each. Unless it's noted otherwise, the r²SCAN and rev-vdW-DF2 values are VASP's, shifted by our DFT code's difference from it on single points in r²SCAN. The HSE06 value comes from the same code and supercells as its levels, with no dispersion forces. The rev-vdW-DF2 value comes from single points in VASP on r²SCAN's structures and spins, at each charge within 0.5 eV of the lowest in r²SCAN. HSE06's and rev-vdW-DF2's formation energies haven't been checked against measurements.", "r²SCAN": {"program": "VASP, shifted towards our DFT code", "charge": -1, "energy_eV": 6.86}, "HSE06": {"program": "our DFT code", "charge": -1, "energy_eV": 6.66, "by_charge_with_fermi_level_at_valence_band_top_eV": {"+2": 5.99, "+1": 6.4, "0": 7.67, "−1": 10.25}}, "rev-vdW-DF2": {"program": "VASP, shifted towards our DFT code", "charge": -1, "energy_eV": 6.8}, "agreement": {"on_the_sign": "they agree", "spread_eV": 0.2, "spread_as_percent_of_the_mean_size": 3}}, "explaining_quantities": {"about": "These are for the first supercell, and the charges that came out stable, except those whose energy is only an estimate. Each functional relaxes from the last one's structure, and stops once it's predicted to gain under 8 meV more (16 in r²SCAN, after its first step), so distances may be a few hundredths of an Å off its own minimum, or still the last one's. One k-point can split bonds that should be equal, by as much as 6% for a soft centre in a narrow gap, and so a splitting of that size doesn't show a real distortion. A guest's move off its site may be false too. Orbitals are Kohn–Sham ones at the supercell's one k-point, which misses the band edges, and count from that functional's own valence-band top with no correction for the cell's charge, so they aren't transition levels. The nearest atoms needn't all be bonded.", "host_band_edges_on_r²SCAN's_structure_with_the_mean_potentials_aligned": {"r²SCAN": {"valence_band_top_eV": 0.0, "conduction_band_bottom_eV": 6.2}, "HSE06": {"valence_band_top_eV": -0.86, "conduction_band_bottom_eV": 6.32}}, "host_static_permittivity_in_r²SCAN_principal_values": [8.0, 8.0, 8.0], "r²SCAN": {"moments_and_shares": "within VASP's atomic spheres", "nearest_atoms_of_the_replaced_atom_Å": {"O": [1.94, 1.94, 1.94, 1.94]}, "by_charge": {"+2": {"nearest_atoms_Å": {"O": [2.03, 2.03, 2.03, 2.03]}, "guest_off_its_site_Å": 0.01, "largest_move_of_a_host_atom_Å": 0.09, "the_cell's_moment_μB": 3, "moment_on_the_guest_μB": 0.76, "highest_filled_orbital": {"eV": -0.06, "percent_on_the_guest": 0}, "lowest_empty_orbital": {"eV": 0.6, "percent_on_the_guest": 34}}, "+1": {"is_settled": false, "no_atom_moved_in_this_functional": true, "nearest_atoms_Å": {"O": [2.03, 2.03, 2.05, 2.05]}, "guest_off_its_site_Å": 0.07, "largest_move_of_a_host_atom_Å": 0.15, "the_cell's_moment_μB": 2, "moment_on_the_guest_μB": 0.66, "highest_filled_orbital": {"eV": 0.53, "percent_on_the_guest": 37}, "lowest_empty_orbital": {"eV": 0.89, "percent_on_the_guest": 40}}, "0": {"no_atom_moved_in_this_functional": true, "nearest_atoms_Å": {"O": [2.06, 2.06, 2.08, 2.08]}, "guest_off_its_site_Å": 0.01, "largest_move_of_a_host_atom_Å": 0.15, "the_cell's_moment_μB": 1, "moment_on_the_guest_μB": 0.45, "highest_filled_orbital": {"eV": 1.18, "percent_on_the_guest": 49}, "lowest_empty_orbital": {"eV": 1.6, "percent_on_the_guest": 53}}, "-1": {"nearest_atoms_Å": {"O": [2.13, 2.14, 2.13, 2.14]}, "guest_off_its_site_Å": 0.0, "largest_move_of_a_host_atom_Å": 0.2, "the_cell's_moment_μB": 0, "highest_filled_orbital": {"eV": 2.27, "percent_on_the_guest": 70}, "lowest_empty_orbital": {"eV": 6.92, "percent_on_the_guest": 7}}}}, "HSE06": {"moments_and_shares": "Hirshfeld's and Voronoi's, in our DFT code", "nearest_atoms_of_the_replaced_atom_Å": {"O": [1.94, 1.94, 1.94, 1.94]}, "by_charge": {"+2": {"nearest_atoms_Å": {"O": [2.01, 2.01, 2.01, 2.01]}, "guest_off_its_site_Å": 0.01, "largest_move_of_a_host_atom_Å": 0.08, "the_cell's_moment_μB": 3, "moment_on_the_guest_μB": 0.84, "highest_filled_orbital": {"eV": -0.09, "percent_on_the_guest": 0}, "lowest_empty_orbital": {"eV": 1.59, "percent_on_the_guest": 29}}, "+1": {"nearest_atoms_Å": {"O": [2.02, 2.03, 2.03, 2.03]}, "guest_off_its_site_Å": 0.08, "largest_move_of_a_host_atom_Å": 0.15, "the_cell's_moment_μB": 2, "moment_on_the_guest_μB": 0.74, "highest_filled_orbital": {"eV": 0.49, "percent_on_the_guest": 24}, "lowest_empty_orbital": {"eV": 2.03, "percent_on_the_guest": 36}}, "0": {"nearest_atoms_Å": {"O": [2.05, 2.06, 2.07, 2.07]}, "guest_off_its_site_Å": 0.02, "largest_move_of_a_host_atom_Å": 0.15, "the_cell's_moment_μB": 1, "moment_on_the_guest_μB": 0.54, "highest_filled_orbital": {"eV": 1.0, "percent_on_the_guest": 34}, "lowest_empty_orbital": {"eV": 2.75, "percent_on_the_guest": 54}}, "-1": {"nearest_atoms_Å": {"O": [2.12, 2.12, 2.12, 2.12]}, "guest_off_its_site_Å": 0.0, "largest_move_of_a_host_atom_Å": 0.18, "the_cell's_moment_μB": 0, "highest_filled_orbital": {"eV": 2.17, "percent_on_the_guest": 59}, "lowest_empty_orbital": {"eV": 7.94, "percent_on_the_guest": 4}}}}, "DD-RSH-CAM": {"moments_and_shares": "Hirshfeld's and Voronoi's, in our DFT code", "nearest_atoms_of_the_replaced_atom_Å": {"O": [1.95, 1.95, 1.95, 1.95]}, "by_charge": {"+3": {"is_settled": false, "nearest_atoms_Å": {"O": [1.96, 2.02, 2.05, 2.1]}, "guest_off_its_site_Å": 0.15, "largest_move_of_a_host_atom_Å": 1.07, "the_cell's_moment_μB": 2, "moment_on_the_guest_μB": 0.65, "highest_filled_orbital": {"eV": 0.14, "percent_on_the_guest": 17}, "lowest_empty_orbital": {"eV": 4.4, "percent_on_the_guest": 26}}, "+2": {"nearest_atoms_Å": {"O": [2.02, 2.02, 2.02, 2.02]}, "guest_off_its_site_Å": 0.0, "largest_move_of_a_host_atom_Å": 0.09, "the_cell's_moment_μB": 3, "moment_on_the_guest_μB": 0.74, "highest_filled_orbital": {"eV": -0.02, "percent_on_the_guest": 6}, "lowest_empty_orbital": {"eV": 4.15, "percent_on_the_guest": 27}}, "+1": {"nearest_atoms_Å": {"O": [2.01, 2.03, 2.04, 2.04]}, "guest_off_its_site_Å": 0.09, "largest_move_of_a_host_atom_Å": 0.15, "the_cell's_moment_μB": 2, "moment_on_the_guest_μB": 0.73, "highest_filled_orbital": {"eV": 0.58, "percent_on_the_guest": 20}, "lowest_empty_orbital": {"eV": 4.47, "percent_on_the_guest": 34}}, "0": {"nearest_atoms_Å": {"O": [1.98, 2.07, 2.12, 2.13]}, "guest_off_its_site_Å": 0.06, "largest_move_of_a_host_atom_Å": 0.16, "the_cell's_moment_μB": 1, "moment_on_the_guest_μB": 0.62, "highest_filled_orbital": {"eV": 0.79, "percent_on_the_guest": 25}, "lowest_empty_orbital": {"eV": 5.32, "percent_on_the_guest": 61}}, "-1": {"nearest_atoms_Å": {"O": [2.13, 2.13, 2.13, 2.13]}, "guest_off_its_site_Å": 0.0, "largest_move_of_a_host_atom_Å": 0.19, "the_cell's_moment_μB": 0, "highest_filled_orbital": {"eV": 1.99, "percent_on_the_guest": 55}, "lowest_empty_orbital": {"eV": 10.06, "percent_on_the_guest": 4}}}}}, "structure": {"host": {"relaxed_in": "r²SCAN", "relaxed_by": "our DFT code", "origin_choice": 2, "cell": {"a": 8.085}, "sites": [["Mg", "8a", 0.125, 0.125, 0.125], ["Al", "16d", 0.5, 0.5, 0.5], ["O", "32e", 0.2636, 0.2636, 0.2636]], "starting_structure": "a measured one from the Crystallography Open Database"}, "defect_in_r²SCAN": {"supercell_vectors_Å": [[-8.085, -4.042, 4.042], [-4.042, 4.042, 8.085], [-4.042, 8.085, -4.042]], "the_16_nearest_atoms_from_the_guest_by_charge_Å": {"+2": [["O", -1.16, 1.18, -1.16], ["O", 1.17, 1.18, 1.17], ["O", 1.18, -1.17, -1.17], ["O", -1.17, -1.17, 1.18], ["O", -3.13, -0.89, -0.88], ["O", -0.88, -0.89, -3.13], ["O", -3.13, 0.89, 0.9], ["O", 0.9, 0.89, -3.13], ["O", 0.89, -0.88, 3.15], ["O", 3.14, -0.88, 0.89], ["O", -0.89, -3.14, -0.89], ["O", 0.9, -3.14, 0.9], ["O", -0.9, 0.91, 3.15], ["O", 3.15, 0.91, -0.9], ["O", -0.89, 3.15, 0.9], ["O", 0.9, 3.15, -0.89]], "+1, not settled": [["O", -1.22, 1.06, -1.23], ["O", 1.22, 1.07, 1.23], ["O", 1.16, -1.22, -1.16], ["O", -1.16, -1.22, 1.16], ["O", 0.89, 3.05, -0.89], ["O", -0.89, 3.05, 0.89], ["Al", 1.02, 2.99, 1.02], ["Al", -1.02, 2.99, -1.02], ["O", -3.15, 0.82, 0.88], ["O", 0.88, 0.82, -3.15], ["O", 3.15, 0.84, -0.89], ["O", -0.89, 0.84, 3.15], ["Al", -1.04, 0.93, -3.1], ["Al", -3.09, 0.93, -1.04], ["Al", 3.09, 0.94, 1.04], ["Al", 1.04, 0.94, 3.09]], "0": [["O", -1.23, -1.11, 1.23], ["O", 1.23, -1.12, -1.23], ["O", -1.22, 1.15, -1.22], ["O", 1.22, 1.16, 1.22], ["Al", -1.02, -3.01, 1.02], ["Al", 1.02, -3.01, -1.02], ["O", -0.89, -3.1, -0.89], ["O", 0.9, -3.1, 0.9], ["Al", -1.02, 3.05, -1.02], ["Al", 1.02, 3.05, 1.02], ["O", -0.89, 3.14, 0.89], ["O", 0.89, 3.14, -0.89], ["Al", 3.08, -0.99, -1.03], ["Al", -1.03, -0.99, 3.08], ["Al", 1.04, -1.0, -3.08], ["Al", -3.08, -1.0, 1.04]], "-1": [["O", -1.24, -1.23, 1.23], ["O", 1.23, 1.24, 1.23], ["O", 1.23, -1.23, -1.24], ["O", -1.23, 1.24, -1.23], ["Al", -1.03, -3.04, 1.03], ["Al", 1.03, -3.04, -1.03], ["Al", 3.05, 1.03, 1.03], ["Al", 1.03, 1.03, 3.05], ["Al", 3.05, -1.03, -1.02], ["Al", -1.02, -1.03, 3.05], ["Al", -1.02, 1.03, -3.05], ["Al", -3.05, 1.03, -1.02], ["O", -0.89, -3.14, -0.89], ["O", 0.89, -3.14, 0.89], ["O", -0.88, 0.89, 3.15], ["Al", -1.03, 3.06, -1.03]]}}}, "notes": {"on all the methods": ["Charges from +3 to −3 were calculated, in a supercell of 84 atoms whose images lie 9.9 Å apart. There, at one mean-value k-point, away from Γ, VASP relaxed 53 defect structures with PBEsol, and then, with r²SCAN, the best at each charge that the defect held. A relaxation stops, often at its first step in the second functional, once it is predicted to gain under 4 meV more in the first or 8 meV in the second (16 after its first step), and that gain is counted. One that runs out of steps may have up to 50 meV left. The size correction (after Kumagai and Oba) uses a static permittivity of 8.0. Of the structures in PBEsol, 16 began from random distortions, at charges of +2, +1, 0 and −1. Where PBEsol left other forms near the best there, the lowest few were relaxed in r²SCAN too. Next, two in PBEsol began from the best structure of a nearby charge. Last, at +3, seven in PBEsol began with two of the host's O atoms joined, which led to a lower state at a charge of +3. That stage, with its finds carried to nearby charges, lowered the first supercell's own state by 0.34 eV at +3.", "Only the nearest neighbours are listed, so longer bonds may be left out.", "Every value leaves out spin–orbit coupling, which in r²SCAN hardly changes the host's gap.", "The host was relaxed with its symmetry kept. On a coarser k-mesh that both codes took, VASP's gap with the supercell's PAW files differs from our DFT code's in HSE06 by −0.018 eV (−0.3%), and in DD-RSH-CAM by −0.079 eV (−0.9%). The conduction-band bottom is set by our DFT code's gap, so depths below it from VASP's cells would change by as much against VASP's own.", "DD-RSH-CAM's share of exact exchange comes from the electronic permittivity in r²SCAN, and wasn't made self-consistent. Fitted to the screening in the random-phase approximation on r²SCAN's bands, its inverse range is 1.50 Å⁻¹.", "The search can still miss a lower structure. In 91 settled defects of a random sample, twelve further random starting structures at each charge that they held lowered the least energy at some Fermi level by over 0.1 eV in 11, in r²SCAN's first supercell. The median of those falls was 0.4 eV (17% of the gap), and the largest 1.9 eV. Counting unstable charges too, 27 of 424 states fell by over 0.1 eV. This record's values include no such further random structures.", "At a charge of +3, the search's last stage replaced its earlier state, for a gain of under 0.5 eV. That earlier state could still be the lower in a larger supercell or a hybrid.", "To scale any error here, 0.1 eV is 1.4% of this crystal's gap in HSE06. The tests and other runs of ours that the methods' notes cite mostly used earlier builds of the programs."], "on r²SCAN": ["Aligned by the mean electrostatic potential, HSE06's valence-band top lies 0.86 eV below r²SCAN's, and its conduction-band bottom 0.11 eV above r²SCAN's, whose gap is 6.20 eV with the supercell's settings. Unless it is said below, a deep level stays put while those edges move, so its depth changes by that edge's shift.", "With r²SCAN, VASP also relaxed the states that are stable or nearly so in a larger supercell, of 182 atoms whose images lie 12.8 Å apart, and corrected them likewise. That changed their energies by −0.01 eV at +2, +0.01 eV at +1, −0.02 eV at 0 and −0.06 eV at −1. The results include those changes, while the structures and the relaxation that follows a capture are the first cell's. Any other charge takes the change of the nearest one that was repeated. Counting from the valence-band top, the first cell alone gave (+2/+1) at 0.83 eV; (+1/0) at 1.68 eV; (0/−1) at 2.95 eV.", "At a charge of −1, it has 4 O at 2.14 Å, where Mg had 4 O at 1.94 Å. At a charge of 0, with one unpaired electron and 48% of the atoms' spin on one Ag, it has 4 O at 2.07 Å, where Mg had 4 O at 1.94 Å. At a charge of +1, with two unpaired electrons and 66% of the atoms' spin on one Ag and two O, it has 4 O at 2.04 Å, where Mg had 4 O at 1.94 Å. At a charge of +2, with three unpaired electrons and 76% of the atoms' spin on one Ag and four O, it has 4 O at 2.03 Å, where Mg had 4 O at 1.94 Å.", "At a charge of 0 the defect can capture an electron from the conduction-band bottom, which frees 4.27 eV. The atoms then move, by 1.2 amu^½ Å in mass-weighted distance, and give 0.96 eV to phonons, so the emission peaks at 3.31 eV. Of that relaxation, 0.45 eV is the correction for the cell's size, mostly for the ions' polarisation beyond it. The motion and its forces are only those within the cell. By the forces that set off that motion, the phonons' mean energy is 87 meV, and so the Huang–Rhys factor is 11. That makes the band 0.68 eV wide at half its height in the cold, and 0.70 eV at 300 K. The two states' parabolas cross 2.9 eV up, which is the classical barrier to capture without light. Any error in HSE06's gap passes into these energies. Stiff modes rule the phonons' mean energy, so the Huang–Rhys factor is a lower bound. This isn't the light of a transition within Ag's own d or f shells, which wasn't calculated. In our tests of an earlier version of this method in GaN, emission peaks were 0.15 to 0.9 eV too low, or 4 to 26% of its gap.", "Where Ag has a partly filled d or f shell, its levels are less sure, since r²SCAN misplaces such a shell. The spin isn't settled, since in the first supercell, with no unpaired electrons the charge of +1 lies only about 0.11 eV higher than with two.", "With the Fermi level at the valence-band top, the formation energy is 1.00 eV at a charge of +3. By these runs that charge is never stable, and in a larger cell the defect may not keep it.", "O₂ is taken as no richer than at 1000 K and 1 bar, and all else is at 0 K. With the Fermi level less than 0.05 eV above the valence-band top, or less than 1.88 eV below the conduction-band bottom, its energy is below zero, so it would form until it had pushed the Fermi level back.", "The level (+2/+1) lies inside r²SCAN's own valence band, and would leave the gap if it moved with that edge to HSE06's. HSE06 often makes so wide a gap too narrow, by a few tenths of an eV or, in the widest, by over 2 eV, so levels may lie further from one edge or both than is given, and one just inside the true gap may be missed. The edges' error also passes into the formation energies of charged states, and of those with a shallow or localised carrier.", "The chemical potentials rest on energies at 0 K in r²SCAN, by our DFT code, of the elements, the host and any competing phases, each relaxed within its symmetry and searched for lower magnetic states in small cells. Those phases were picked from lists of known and predicted crystals by earlier calculations and learned potentials' estimates, so one may have been missed. Unmeasured cells that seem to be only the host with a little of the guest weren't counted."], "on HSE06": ["Our DFT code then relaxed the perfect cell and six of the defect's structures in HSE06, on the same lattice. The perfect cell's atoms hardly moved. The valence-band top and the gap of 7.18 eV are HSE06's by our DFT code for the crystal's own cell, whose atoms were relaxed likewise, but on a k-mesh and with its symmetry kept. That hardly changed the gap.", "At each structure's end our DFT code searched for a lower electronic state, with the net spin free. The atoms were held in that search, so it can miss a state that is lower only once they have moved. For the states that count it found none more than 0.03 eV lower.", "With r²SCAN, VASP also relaxed the states that are stable or nearly so in a larger supercell, of 182 atoms whose images lie 12.8 Å apart, and corrected them likewise. That changed their energies by −0.01 eV at +2, +0.01 eV at +1, −0.02 eV at 0 and −0.06 eV at −1. HSE06 wasn't run in that cell, and its energies at those charges are given the same changes. Any other charge takes the change of the nearest one that was repeated.", "As the Fermi level rises through the gap, the defect's charge goes from +2 to +1, then 0, then −1. (+2/+1) lies 0.41 eV above the valence-band top and 6.77 eV below the conduction-band bottom. (+1/0) lies 1.26 eV above the valence-band top and 5.92 eV below the conduction-band bottom. (0/−1) lies 2.58 eV above the valence-band top and 4.60 eV below the conduction-band bottom.", "Counting from the valence-band top, the study from r²SCAN's energies, in the same gap, has (+2/+1) at 0.85 eV; (+1/0) at 1.66 eV; (0/−1) at 2.91 eV.", "At a charge of −1, it has 4 O at 2.12 Å, where Mg had 4 O at 1.94 Å. At a charge of 0, with one unpaired electron and 54% of the atoms' spin on one Ag, it has 4 O at 2.06 Å, where Mg had 4 O at 1.94 Å. At a charge of +1, with two unpaired electrons and 71% of the atoms' spin on one Ag and two O, it has 4 O at 2.03 Å, where Mg had 4 O at 1.94 Å. At a charge of +2, with three unpaired electrons and 81% of the atoms' spin on one Ag and four O, it has 4 O at 2.01 Å, where Mg had 4 O at 1.94 Å.", "The defect's own relaxation in HSE06 gained 0.08 eV at +3, 0.03 eV at +2, 0.03 eV at +1, 0.01 eV at 0 and 0.01 eV at −1.", "At a charge of 0 the defect can capture an electron from the conduction-band bottom, which frees 4.60 eV. The atoms then move, by 1.2 amu^½ Å in mass-weighted distance, and give 1.04 eV to phonons, so the emission peaks at 3.56 eV. Of that relaxation, 0.46 eV is the correction for the cell's size, mostly for the ions' polarisation beyond it. The motion and its forces are only those within the cell. By the forces that set off that motion, the phonons' mean energy is 89 meV, and so the Huang–Rhys factor is 12. That makes the band 0.72 eV wide at half its height in the cold, and 0.74 eV at 300 K. The two states' parabolas cross 3.1 eV up, which is the classical barrier to capture without light. Any error in HSE06's gap passes into these energies. Stiff modes rule the phonons' mean energy, so the Huang–Rhys factor is a lower bound. This isn't the light of a transition within Ag's own d or f shells, which wasn't calculated. This hybrid's light, as it's calculated here, wasn't checked against measurement.", "Where Ag has a partly filled d or f shell, its levels are less sure, since its starting structures and spins come from semilocal functionals, and a hybrid too can misplace such a shell.", "HSE06 often makes so wide a gap too narrow, by a few tenths of an eV or, in the widest, by over 2 eV, so levels may lie further from one edge or both than is given, and one just inside the true gap may be missed.", "The search can miss holes that are trapped on separate anions, and the hybrid was given a further start for them only where its notes say so, on one choice of atoms. So a state with several holes may lie lower than any here, by some tenths of an eV or more, which would move or add levels on the valence band's side."], "on DD-RSH-CAM": ["Our DFT code then relaxed the perfect cell and seven of the defect's structures in DD-RSH-CAM, on the same lattice. The perfect cell's atoms moved by up to 0.01 Å, which gained 0.05 eV, and the defect's structures were given the same moves beforehand. The valence-band top and the gap of 9.24 eV are DD-RSH-CAM's by our DFT code for the crystal's own cell, whose atoms were relaxed likewise, but on a k-mesh and with its symmetry kept. That narrowed the gap by 0.02 eV. DD-RSH-CAM's share of exact exchange falls from 100% at short range to 34% at long range, which is the inverse of the crystal's electronic permittivity, and is half way between at 0.3 Å.", "At a charge of +3, some of the holes are in a bond between the host's own O atoms. In DD-RSH-CAM the lowest such bond that we found in the perfect crystal, calculated likewise, has its own level (+2/0) 1.51 eV above the valence-band top. The defect's state in DD-RSH-CAM lies 0.27 eV higher than it would with such holes in such bonds far away (by that bond's energy in the first supercell), so they are taken as the host's, and that method counts no charge from +3 up. Whether a charge more positive than +2 is stable isn't known.", "At each structure's end our DFT code searched for a lower electronic state, with the net spin free. The atoms were held in that search, so it can miss a state that is lower only once they have moved. For the states that count it found none more than 0.03 eV lower.", "With r²SCAN, VASP also relaxed the states that are stable or nearly so in a larger supercell, of 182 atoms whose images lie 12.8 Å apart, and corrected them likewise. That changed their energies by −0.01 eV at +2, +0.01 eV at +1, −0.02 eV at 0 and −0.06 eV at −1. DD-RSH-CAM wasn't run in that cell, and its energies at those charges are given the same changes. Any other charge takes the change of the nearest one that was repeated.", "As the Fermi level rises through the gap, the defect's charge seems to go from +3 to +2, then +1, then 0, then −1. (+3/+2) isn't settled, and came out 1.04 eV above the valence-band top and 8.20 eV below the conduction-band bottom. (+2/+1) lies 1.71 eV above the valence-band top and 7.53 eV below the conduction-band bottom. (+1/0) lies 2.29 eV above the valence-band top and 6.94 eV below the conduction-band bottom. (0/−1) lies 3.81 eV above the valence-band top and 5.42 eV below the conduction-band bottom.", "Counting from the valence-band top, the study from r²SCAN's energies, in HSE06's gap of 7.2 eV, has (+2/+1) at 0.85 eV; (+1/0) at 1.66 eV; (0/−1) at 2.91 eV. That puts (+2/+1) 6.34 eV, (+1/0) 5.53 eV and (0/−1) 4.27 eV below HSE06's conduction-band bottom.", "At a charge of −1, it has 4 O at 2.13 Å, where Mg had 4 O at 1.95 Å. At a charge of 0, with one unpaired electron and 62% of the atoms' spin on one Ag, it has 4 O at 1.98 to 2.13 Å, where Mg had 4 O at 1.95 Å. At a charge of +1, with two unpaired electrons and 77% of the atoms' spin on one Ag and two O, it has 4 O at 2.01 to 2.04 Å, where Mg had 4 O at 1.95 Å. At a charge of +2, with three unpaired electrons and 86% of the atoms' spin on one Ag and four O, it has 4 O at 2.02 Å, where Mg had 4 O at 1.95 Å. At a charge of +3, with two unpaired electrons and 77% of the atoms' spin on one Ag and two O, it has 4 O at 1.96 to 2.10 Å, where Mg had 4 O at 1.95 Å, and one O atom has moved 1.1 Å off its site, and two O have formed a bond of 1.44 Å.", "The defect's own relaxation in DD-RSH-CAM gained 0.19 eV at +3, 0.05 eV at +2, 0.08 eV at +1, 0.09 eV at 0 and 0.01 eV at −1.", "At a charge of 0 the defect can capture an electron from the conduction-band bottom, which frees 5.42 eV. The atoms then move, by 1.2 amu^½ Å in mass-weighted distance, and give 1.14 eV to phonons, so the emission peaks at 4.28 eV. Of that relaxation, 0.47 eV is the correction for the cell's size, mostly for the ions' polarisation beyond it. The motion and its forces are only those within the cell. By the forces that set off that motion, the phonons' mean energy is 91 meV, and so the Huang–Rhys factor is 13. That makes the band 0.76 eV wide at half its height in the cold, and 0.78 eV at 300 K. The two states' parabolas cross 4.0 eV up, which is the classical barrier to capture without light. Any error in DD-RSH-CAM's gap passes into these energies. Stiff modes rule the phonons' mean energy, so the Huang–Rhys factor is a lower bound. This isn't the light of a transition within Ag's own d or f shells, which wasn't calculated. This hybrid's light, as it's calculated here, wasn't checked against measurement.", "Where Ag has a partly filled d or f shell, its levels are less sure, since its starting structures and spins come from semilocal functionals, and a hybrid too can misplace such a shell.", "In our tests on oxides of Zn, Cd or main-group metals, DD-RSH-CAM's gap was usually wider than the measured one, in nine of them by 0.7 eV on average. So this gap may be too wide, and levels may lie nearer one edge or both than is given.", "The search can miss holes that are trapped on separate anions, and the hybrid was given a further start for them only where its notes say so, on one choice of atoms. So a state with several holes may lie lower than any here, by some tenths of an eV or more, which would move or add levels on the valence band's side.", "No charge more positive than +3 was calculated, though it may reach one, so a level may be missing, and the formation energy too high."]}, "run_times": ["HSE06 single point, with a search for lower states, in our DFT code, 2 runs (84 atoms): 120 to 163 s each on 8 vCPUs (AMD EPYC, Intel Xeon).", "HSE06 relaxation, with a search for lower states, in our DFT code, 7 runs (84 atoms): 75 to 3,435 s each on 8 vCPUs (AMD EPYC, Intel Xeon).", "HSE06 band edges of the host in our DFT code (14 atoms): 12 s on 16 vCPUs (AMD EPYC).", "HSE06 relaxation of the host's own cell in our DFT code (14 atoms): 20 s on 8 vCPUs (AMD EPYC).", "HSE06 band edges of the host in our DFT code (14 atoms): 80 s on 8 vCPUs (Intel Xeon).", "DD-RSH-CAM single point, with a search for lower states, in our DFT code, 2 runs (84 atoms): 138 to 335 s each on 8 vCPUs (AMD EPYC).", "DD-RSH-CAM relaxation, with a search for lower states, in our DFT code, 8 runs (84 atoms): 305 to 4,469 s each on 8 vCPUs (AMD EPYC, Intel Xeon).", "DD-RSH-CAM band edges of the host in our DFT code (14 atoms): 18 s on 16 vCPUs (AMD EPYC).", "DD-RSH-CAM relaxation of the host's own cell in our DFT code (14 atoms): 108 s on 8 vCPUs (Intel Xeon).", "DD-RSH-CAM band edges of the host in our DFT code (14 atoms): 52 s on 8 vCPUs (AMD EPYC).", "HSE06 single point of a reference in our DFT code, 2 runs (1 to 2 atoms): 16 to 24 s each on 8 vCPUs (AMD EPYC).", "r²SCAN single point, with a search for lower states, in our DFT code, 5 runs (84 atoms): 34 to 190 s each on 8 vCPUs (AMD EPYC, Intel Xeon).", "r²SCAN single point of a reference in our DFT code, 2 runs (1 to 2 atoms): 4 s each on 8 vCPUs (AMD EPYC).", "G₀W₀ of the host in our DFT code (14 atoms): 7 s on 16 vCPUs (AMD EPYC).", "G₀W₀ of a doped supercell in our DFT code (84 atoms): 42 s on 16 vCPUs (AMD EPYC)."]}